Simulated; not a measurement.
{"formula": "Sc2IrGa", "space_group": "P4/mmm", "property": "orbital make-up of the electronic states", "method": {"name": "r²SCAN, with Löwdin's projections of the states", "program": "our DFT code", "known_error": "In our tests on 61 crystals, our DFT code and VASP agreed within 0.05 eV on a centre and 1 point on a share nine times in ten, but another choice of orbitals often changes a share by 10 to 60% of itself, and typically moves a centre by 0.1 eV, or by 0.3 for an early metal's d and 0.7 for a metal's p."}, "notes": ["Our DFT code projects the states on free atoms' orbitals, made orthogonal by Löwdin's method, and our own script averages over energy, so counts and shares are approximate.", "A shell's centre is the mean energy of the middle 80% of its filled states, over all its element's atoms, and its marks are the means around their 10% and 90% points. Its count includes its share of the bonds, so a formally empty shell has one too.", "Energies are from the Fermi level, and states are counted down to −12 eV, or −17 for Sc 3d, Ga 4s and Ga 4p. A shell may have gaps between its marks, so its centre is a mean and needn't be a level. Weight in a distant band can pull a mark far out, and the centre too.", "Densities of states are of both spins, and are converged to about 5%, except beside narrow peaks and in dips. Those at the Fermi level are averaged over about 0.1 eV, so beside a steep edge they take in its tail.", "The rest of the states lies in shells that aren't named, such as most elements' outer s, or in no orbital, as between the atoms. Most metals' empty p shells aren't projected on, so their neighbours' counts and shares take in part of that weight.", "The d shell of Sc is wide enough to take in part of the neighbours' states, so its weight in the filled states and at the Fermi level can be too high.", "These states are calculated without spin–orbit coupling, which would split Ir 5d."], "caution": "The crystal's structure or ground state is in some doubt; see the notes after the results.", "structure": {"cell": {"a": 4.654, "c": 3.224}, "sites": [["Sc", "2e", 0, 0.5, 0.5], ["Ir", "1a", 0, 0, 0], ["Ga", "1c", 0.5, 0.5, 0]], "relaxed_in": "r²SCAN", "starting_structure": "a calculated one from the Alexandria database"}, "values": {"filled_shells": {"Sc 3d": {"electrons_per_atom": 1.9, "centre_eV": -2.41, "lower_mark_eV": -5.1, "upper_mark_eV": -0.4}, "Ir 5d": {"electrons_per_atom": 8.0, "centre_eV": -2.91, "lower_mark_eV": -4.0, "upper_mark_eV": -1.8}, "Ga 4s": {"electrons_per_atom": 1.2, "centre_eV": -6.9, "lower_mark_eV": -8.4, "upper_mark_eV": -3.2}, "Ga 4p": {"electrons_per_atom": 2.5, "centre_eV": -2.72, "lower_mark_eV": -5.5, "upper_mark_eV": -0.8}}, "states_at_the_fermi_level_per_eV_per_atom": 0.4, "mean_states_per_eV_per_atom_in_ranges_from_the_fermi_level": {"−1.5 to 0 eV": 0.48, "−0.3 to 0 eV": 0.42, "0 to 0.3 eV": 0.28, "0 to 1.5 eV": 0.77}, "shares_at_the_fermi_level_percent": {"Sc 3d": 55, "Ir 5d": 17, "Ga 4p": 12, "Ga 4s": 3, "the rest": 14}, "states_at_the_fermi_level_per_eV_per_atom_of_its_element": {"Sc 3d": 0.44, "Ir 5d": 0.27, "Ga 4s": 0.044, "Ga 4p": 0.19}}, "ground_state": {"method": "r²SCAN", "program": "our DFT code", "energy_above_hull_meV_per_atom": 22, "magnetic_order": "none"}, "notes_on_the_results": {"notes": ["Within 1.5 eV of the Fermi level the density of states, per eV and atom and averaged over about 0.1 eV, is highest (1.94) at the upper end of that range. Within 1.5 eV of the Fermi level it is lowest (0.25) at +0.20 eV.", "The remaining notes are on the crystal's structure and ground state.", "Another structure of this formula, one from OQMD in space group P4/mmm too but with its atoms arranged differently, lies 7 meV per atom below the crystal."]}, "run_times": {"this_property": ["Our DFT code, r²SCAN single point with density of states (4 atoms, 704 k-points, 3,920-point k-mesh for the density of states): 17 s on 4 vCPUs (AMD EPYC)."]}}